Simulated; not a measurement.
{"formula": "Co2RhIr3", "space_group": "R-3m", "property": "electric field gradients and quadrupole couplings", "method": {"name": "r²SCAN", "program": "dft", "known_error": "These runs use the DFT code's usual PAW data, as the ground state did."}, "notes": ["The gradients are for atoms at rest. Vzz is the tensor's principal value of largest size. A coupling is the size of eQVzz/h, for the isotope's tabulated quadrupole moment Q (Stone, IAEA, INDC(NDS)-0833, 2021). A site's number counts its element's sites in the structure's order.", "Spin–orbit coupling is left out, which can move the gradients at and beside Ir. In our tests it moved some heavy elements' by next to nothing, and Bi's in Bi₂Se₃ by over half.", "The gradients are those of the magnetic state, whose order, uneven filling of the orbitals or slight distortion can give a site a gradient or an asymmetry that the structure's symmetry forbids. Where it makes a site's atoms differ, the largest is given. An NQR line leaves out the hyperfine field of that order, which would split it.", "The remaining notes are on the crystal's structure and ground state.", "r²SCAN puts the magnetic metals Cr, Fe and Co too low in energy beside many of their compounds, so one that has been made can seem unstable, most of all where that element is among its competing phases.", "r²SCAN can give a metal moments that are too large, or that the real one lacks, and can choose the wrong order."], "caution": "Some of these results are doubtful; see the notes after them.", "structure": {"cell": {"a": 5.36, "c": 19.163}, "sites": [["Co", "3a", 0, 0, 0], ["Co", "9e", 0.5, 0, 0], ["Rh", "6c", 0, 0, 0.2253], ["Ir", "18h", 0.1662, 0.8338, 0.1079]], "relaxed_in": "r²SCAN", "starting_structure": "a calculated one from the Alexandria database"}, "values": {"sites": {"Co1": {"Vzz_1e21_V_per_m2": -2.48, "asymmetry": 0.0, "isotope": "59Co", "quadrupole_coupling_size_MHz": 25.2, "highest_NQR_line_MHz": 5.41}, "Co2": {"Vzz_1e21_V_per_m2": -2.67, "asymmetry": 0.31, "isotope": "59Co", "quadrupole_coupling_size_MHz": 27.1, "highest_NQR_line_MHz": 5.75}, "Rh": {"Vzz_1e21_V_per_m2": -1.92, "asymmetry": 0.0}, "Ir": {"Vzz_1e21_V_per_m2": -1.99, "asymmetry": 0.53, "Vzz_axis": "at right angles to c", "isotope": "191Ir", "quadrupole_coupling_size_MHz": 39.2, "highest_NQR_line_MHz": 20.5}}}, "ground_state": {"method": "r²SCAN", "program": "dft", "energy_above_hull_meV_per_atom": 60, "magnetic_order": "antiferromagnetic"}, "notes_on_the_results": {"notes": ["At Ir, a coarser mesh of k-points changes the gradient by 15%.", "By Löwdin's projections in the DFT code, Ir's d orbitals hold 7.93 electrons, and dxy + dx²−y² − (dxz + dyz)/2 − dz² is +0.07, with z along the axis of Vzz. These counts move charge from anions to cations, so they compare only between sites with like neighbours, and to about 0.03 electron. A positive imbalance makes Vzz more positive, but uneven p orbitals, which aren't counted, often outweigh it.", "The gradient at Ir is less sure than the known error says.", "At Co1, Co2 and Rh, a coarser mesh of k-points may change the gradient by up to a quarter, or by 0.04 × 10²¹ V/m² where it is small."]}, "run_times": {"this_property": ["r²SCAN single point with electric field gradients (24 atoms, 722 k-points, spin-polarised): 2.3 min on 16 vCPUs (Intel Xeon).", "r²SCAN single point with electric field gradients on a coarser k-mesh as a check (24 atoms, 392 k-points, spin-polarised): 3.0 min on 16 vCPUs (Intel Xeon).", "r²SCAN single point (24 atoms, 392 k-points, spin-polarised): 84 s on 16 vCPUs (Intel Xeon).", "Together these used 1.8 vCPU-hours."]}}